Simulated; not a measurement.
{"formula": "NaRhO2", "space_group": "R-3m", "property": "point defect", "of": {"defect": "Ca on Na's site"}, "method": {"name": "r²SCAN supercell at one k-point, searched from several starting structures in PBEsol, relaxed in VASP, given its energies by single points in our DFT code, corrected for its size, and set against HSE06's band edges", "program": "VASP 6.6.1 for the supercells' structures, with our DFT code for their energies, our DFT code for the band edges and the permittivity, and pydefect 0.10.1 for the correction", "known_error": "Twenty donors' levels were 0.15 eV from measured ones on average, but the seven deeper than 0.1 eV were 0.4 off and the worst 1.4; formation energies were 0.5 eV off for Schottky and Frenkel pairs, nearly all in halides, and a like calculation of neutral oxygen vacancies was 0.8 eV off. All those tests but the oxygen vacancies' had VASP's energies for the supercells, and not our DFT code's. The cells weren't relaxed again in our DFT code, which would usually change the energies only slightly. A capture's relaxation and emission peak are more sensitive to that."}, "notes": ["Charges from +1 to −1 were calculated, in a supercell of 80 atoms whose images lie 10.3 Å apart. There, at one mean-value k-point, away from Γ, VASP relaxed nine defect structures with PBEsol, and then, with r²SCAN, the best at each charge that the defect held. A relaxation stops, often at its first step in the second functional, once it is predicted to gain under 4 meV more in the first or 8 meV in the second, and that gain is counted. One that runs out of steps may have up to 50 meV left. The size correction (after Kumagai and Oba) uses a static permittivity of 6.0 to 11.0 by axis.", "Only the nearest neighbours are listed, so longer bonds may be left out. In such a compound of Rh, HSE06's gap may be too wide as well as too narrow, and the levels' depths err with it. The edges' error also passes into the formation energies of charged states, and of those with a shallow or localised carrier.", "The remaining notes are on the crystal's structure and ground state.", "In our tests on compounds of Rh, Ir, Pd, Pt or Au with oxygen or a halogen, the gap in r²SCAN was typically 30 to 50% narrower than HSE06's, which may itself be too wide."], "caution": "Some of these results are doubtful; see the notes after them.", "values": {"host_band_gap_eV": 3.22, "stable_charges": [1, 0], "further_charges_may_be_stable": true, "transition_levels": [{"charges": "+1/0", "above_valence_band_eV": 2.52, "below_conduction_band_eV": 0.7, "kind": "electron localised at the defect"}], "formation_energy_with_fermi_level_at_valence_band_top_eV": {"+1": -0.82, "0": 1.7}, "formation_energy_with_fermi_level_in_mid_gap_eV": 0.79, "growth_for_these_energies": {"favours_the_defect": "most", "chemical_potentials_from_elements_at_0_K_eV": {"Ca": -4.7, "Na": -1.94}, "in_equilibrium_with": ["elemental Rh", "solid CaO from the Materials Project", "solid CaRh₂O₄ from the Materials Project"]}, "unpaired_electrons": {"+1": 0, "0": 1}, "capture_of_a_carrier": {"charge_before": 0, "captures": "hole", "zero_phonon_line_eV": 2.52, "relaxation_energy_eV": 0.8, "mean_phonon_energy_meV": 52, "huang_rhys_factor": 15.5, "classical_barrier_to_nonradiative_capture_eV": 0.92, "emission_peak_if_radiative_eV": 1.71, "emission_width_at_300_K_eV": 0.55}}, "structure": {"cell": {"a": 3.116, "c": 15.318}, "sites": [["Na", "3a", 0, 0, 0], ["Rh", "3b", 0, 0, 0.5], ["O", "6c", 0, 0, 0.2337]], "relaxed_in": "r²SCAN", "starting_structure": "a measured one from the Crystallography Open Database"}, "ground_state": {"method": "r²SCAN", "program": "our DFT code", "energy_above_hull_meV_per_atom": 0, "magnetic_order": "none"}, "notes_on_the_results": {"notes": ["Aligned by the mean electrostatic potential, HSE06's valence-band top lies 1.01 eV below r²SCAN's, and its conduction-band bottom 0.52 eV above r²SCAN's, whose gap is 1.69 eV with the supercell's settings. Unless it is said below, a deep level stays put while those edges move, so its depth changes by that edge's shift.", "The formation energies and levels are from single points in our DFT code with r²SCAN, at the same k-point, on the structures that VASP relaxed: the perfect cell's and the defect's at a charge of +1, and also as the trapped electron distorts it. The elements' energies are our DFT code's too, as the chemical potentials are. The structures, the spins, the orbitals that decide which states count and the relaxation that follows a capture are VASP's. So are r²SCAN's own gap and band edges above, and the energy by which the perfect crystal traps a carrier, which therefore compares only roughly with the energies here.", "At the level (+1/0) the electron is localised on a single Rh (one with 6 O neighbours). Its energy is taken from the orbital that it fills, in the distorted cell with that orbital empty, since r²SCAN would spread it out, and moves with the conduction-band bottom from r²SCAN to HSE06. It isn't known whether the defect can turn negative, since no starting structure put a second electron into the first one's distortion.", "At a charge of +1, it has 6 O at 2.34 Å, where Na had 6 O at 2.36 Å. At a charge of 0 the defect has the localised electron. 63% of its orbital is on one Rh, with 22% in all on two O nearby. The Rh's 6 bonds to O, of 2.06 to 2.10 Å, lengthen by between 0.01 and 0.22 Å.", "At a charge of 0 the defect can capture a hole from the valence-band top, which frees 2.52 eV. The atoms then move, by 1.7 amu^½ Å in mass-weighted distance, and give 0.80 eV to phonons, so the emission peaks at 1.71 eV. Of that relaxation, 0.15 eV is the correction for the cell's size, mostly for the ions' polarisation beyond it. The motion and its forces are only those within the cell. By the forces that set off that motion, the phonons' mean energy is 52 meV, and so the Huang–Rhys factor is 16. That makes the band 0.48 eV wide at half its height in the cold, and 0.55 eV at 300 K. The two states' parabolas cross 0.92 eV up, which is the classical barrier to capture without light. Any error in HSE06's gap passes into these energies. Stiff modes rule the phonons' mean energy, so the Huang–Rhys factor is a lower bound. In our tests in GaN, this method's emission peaks were 0.15 to 0.9 eV too low.", "At a charge of −1 the extra electrons spread widely from each of the search's usual starting structures that settled in PBEsol, whose conduction band lies too low. So three distorted starting structures were relaxed again at a k-point where that band lies 0.21 eV higher. None gave a settled structure with those electrons localised in the gap. A DX centre isn't ruled out.", "By this method an electron also traps itself in the perfect crystal, by 0.19 eV, so no more than the rest of its depth binds it to the defect.", "O₂ is taken as no richer than at 1000 K and 1 bar, and all else is at 0 K. With the Fermi level less than 0.82 eV above the valence-band top its energy is below zero, so it would form until it had pushed the Fermi level back."]}, "run_times": {"this_property": ["Our DFT code, r²SCAN single point (4 atoms, 256 k-points): 4 s on 4 vCPUs (Intel Xeon).", "Our DFT code, HSE06 single point with band energies (4 atoms, 256 k-points, bands at 3 k-points): 19 s on 16 vCPUs (Intel Xeon).", "Our DFT code, r²SCAN single point with band energies (4 atoms, 500 k-points, bands at 4 k-points): 5 s on 4 vCPUs (Intel Xeon).", "Our DFT code, r²SCAN DFPT Γ-point phonons, permittivity and Born charges with their ground state (4 atoms, 432 k-points, further k-points of its own for the field's response): 22 s on 4 vCPUs (AMD EPYC).", "pydefect, finite-size charge corrections, 12 runs: 2 to 4 s each on 4 vCPUs (AMD EPYC), summing to 35 s.", "Our DFT code, r²SCAN single point, 3 runs (80 atoms, 1 k-point): from 33 s to 48 s (both of those: charged cell) on 4 vCPUs (Intel Xeon), summing to 2.1 min.", "Our DFT code, r²SCAN single point with band energies (4 atoms, 500 k-points, bands at 30 k-points): 31 s on 4 vCPUs (Intel Xeon).", "Its runs, timed or not, include those on the perfect crystal, and any on an element, but not those behind its hull of competing phases."]}}